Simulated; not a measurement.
{"series": "Crystals of M(C8H11O2)2 (C8H11O2 is CC(=O)C1=C([O-])CCCC1)", "what_changes": "the metal M, or the crystal's form", "about": "These values are gathered from the members' own records, and the series may have further members that aren't given here. A pair of members is compared in the methods that have both. The methods disagree on it if two put it in opposite orders, each by more than any stated margin, and it's otherwise too close to tell if one is within that margin. Signs are counted likewise. A percentage is null where the mean size is within the margin. Agreement between methods doesn't show that they're right.", "quantities": [{"quantity": "the static energy of sublimation, in kJ/mol", "methods_and_checks": ["Plane-wave PAW DFT in VASP 6.6.1, at 520 eV, without spin–orbit coupling. rev-vdW-DF2 relaxed the crystal, with its cell and in its starting symmetry unless a mode at Γ proved clearly unstable, and the free molecule. r²SCAN-D4, r²SCAN+rVV10 and, in all but the dearest crystals, PBE0-D4 are single points on those structures. The compound is taken to stay this crystal and to evaporate whole: melting, other crystal forms, the loss of a ligand and decomposition weren't calculated, so a value doesn't show that it can be sublimed. In a check against measurements, rev-vdW-DF2 met our marks for enthalpies and temperatures, but missed our mark for changes between like compounds. They're mostly halides, carbonyls, cyclopentadienyls and β-diketonates, with no amide or alkoxide. Some vibrations, single points and gases' shapes were redone after its first scores. On 69 measured crystals the enthalpy's mean error was 13% in rev-vdW-DF2, 13% in r²SCAN-D4, 19% in r²SCAN+rVV10 and 11% in PBE0-D4, with biases of +8%, +3%, +17% and +3%. Part of that is the measurements', as two of one compound differ by 13% on average, in the 39 that have several. In rev-vdW-DF2 the change between 92 like pairs was off by 14 kJ/mol (81% of its mean size), with the right sign in 40 of the 53 changes of 10 kJ/mol or more. On 29, the kelvins at which a measured pressure is reached were off by 8%, 12%, 8% and 12%, in that order of methods, and the pressures by a mean 1.0, 1.6, 1.0 and 1.7 powers of ten. For the 16 metal-organics, hypothetical packings included, log10 of the calculated pressure over the measured one averaged +1.2, +1.9, +0.1 and +2.4, and 9 M(acac)3's entropies of sublimation were 12 to 20% too high, which r²SCAN+rVV10's high enthalpies offset. Hypothetical packings were off by 24% in 25 enthalpies and 15% in 6 temperatures, in rev-vdW-DF2. The worst temperature, ZrBr4's, was off by -44%."], "members": [{"member": "Pd(C8H11O2)2 in Pbca, COD 7226952", "rev-vdW-DF2": 166.8, "r²SCAN-D4": 156.2, "r²SCAN+rVV10": 174.7, "PBE0-D4": 150.2}, {"member": "Pt(C8H11O2)2 in Pbca, hypothetical, packed as its analogue in COD 7226952", "rev-vdW-DF2": 169.5, "r²SCAN-D4": 156.9, "r²SCAN+rVV10": 176.3, "PBE0-D4": 152.8}], "agreement": {"margin": 2.0, "all methods": {"on_each_member's_sign": {"agree": 2, "disagree": 0}, "on_each_pair's_order": {"agree": 0, "disagree": 0, "too_close_to_tell": 1}}, "r²SCAN-D4 against rev-vdW-DF2": {"on_each_member's_sign": {"agree": 2, "disagree": 0}, "on_each_pair's_order": {"agree": 0, "disagree": 0, "too_close_to_tell": 1}, "mean_difference": -11.6, "mean_absolute_difference_as_percent_of_the_mean_size": 6.9, "mean_absolute_difference_in_changes_between_members_as_percent_of_their_mean_size": 74.1}, "r²SCAN+rVV10 against rev-vdW-DF2": {"on_each_member's_sign": {"agree": 2, "disagree": 0}, "on_each_pair's_order": {"agree": 0, "disagree": 0, "too_close_to_tell": 1}, "mean_difference": 7.35, "mean_absolute_difference_as_percent_of_the_mean_size": 4.4, "mean_absolute_difference_in_changes_between_members_as_percent_of_their_mean_size": 40.7}, "PBE0-D4 against rev-vdW-DF2": {"on_each_member's_sign": {"agree": 2, "disagree": 0}, "on_each_pair's_order": {"agree": 1, "disagree": 0}, "mean_difference": -16.7, "mean_absolute_difference_as_percent_of_the_mean_size": 9.9, "mean_absolute_difference_in_changes_between_members_as_percent_of_their_mean_size": 3.7}}}]}